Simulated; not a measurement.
{"formula": "AuSbF6", "space_group": "P-1", "property": "orbital make-up of the electronic states", "method": {"name": "r²SCAN, with Löwdin's projections of the states", "program": "our DFT code", "known_error": "In our tests on 61 crystals, our DFT code and VASP agreed within 0.05 eV on a centre and 1 point on a share nine times in ten, but another choice of orbitals often changes a share by 10 to 60% of itself, and typically moves a centre by 0.1 eV, or by 0.3 for an early metal's d and 0.7 for a metal's p."}, "notes": ["Our DFT code projects the states on free atoms' orbitals, made orthogonal by Löwdin's method, and our own script averages over energy, so counts and shares are approximate.", "A shell's centre is the mean energy of the middle 80% of its filled states, over all its element's atoms, and its marks are the means around their 10% and 90% points. Its count includes its share of the bonds, so a formally empty shell has one too.", "What a shell has below the lowest energy that is counted, as in the 2s bands of N, O and F, is left out, so its count can be short.", "Energies are from the valence-band top, and states are counted down to −12 eV, or −17 for Sb 5s. A shell may have gaps between its marks, so its centre is a mean and needn't be a level. Weight in a distant band can pull a mark far out, and the centre too.", "The shares of the highest filled and the lowest empty state are means over any states that are degenerate with them. Those within 0.3 eV can differ, since a flatter band nearby can outweigh that state.", "These states are calculated without spin–orbit coupling, which would split Au 5d and Sb 5p.", "The remaining notes are on the crystal's structure and ground state.", "In our tests on compounds of Rh, Ir, Pd, Pt or Au with oxygen or a halogen, the gap in r²SCAN was typically 30 to 50% narrower than HSE06's, which may itself be too wide.", "With spin–orbit coupling a gap in r²SCAN is usually too narrow, so it needn't be nearer the real one than the gap without."], "caution": "Some of these results are doubtful; see the notes after them.", "structure": {"cell": {"a": 5.045, "b": 4.987, "c": 6.756, "alpha": 60.6, "beta": 76.05, "gamma": 62.41}, "sites": [["Au", "1a", 0, 0, 0], ["Sb", "1f", 0.5, 0, 0.5], ["F", "2i", 0.2156, 0.1073, 0.3084], ["F", "2i", 0.1811, 0.2103, 0.6747], ["F", "2i", 0.5232, 0.4157, 0.3031]], "relaxed_in": "r²SCAN", "starting_structure": "a calculated one, made by putting other elements into a structure from the Materials Project or the Crystallography Open Database and relaxing it with the learned potential PET-OMat"}, "values": {"filled_shells": {"Au 5d": {"electrons_per_atom": 9.7, "centre_eV": -0.75, "lower_mark_eV": -2.2, "upper_mark_eV": -0.2}, "Sb 5s": {"electrons_per_atom": 0.6, "centre_eV": -9.8, "lower_mark_eV": -9.9, "upper_mark_eV": -8.6}, "Sb 5p": {"electrons_per_atom": 0.8, "centre_eV": -6.51, "lower_mark_eV": -7.7, "upper_mark_eV": -4.5}, "F 2p": {"electrons_per_atom": 5.6, "centre_eV": -4.56, "lower_mark_eV": -7.0, "upper_mark_eV": -3.3}}, "shares_within_0.3_eV_of_the_valence_band_top_percent": {"Au 5d": 71, "F 2p": 10, "the rest": 19}, "shares_within_0.3_eV_of_the_conduction_band_bottom_percent": {"Sb 5s": 24, "F 2p": 21, "Au 5d": 13, "Sb 5p": 1, "the rest": 42}, "shares_of_the_highest_filled_state_percent": {"Au 5d": 70, "F 2p": 13, "the rest": 17}, "shares_of_the_lowest_empty_state_percent": {"Sb 5s": 23, "F 2p": 20, "Au 5d": 16, "the rest": 41}}, "ground_state": {"method": "r²SCAN", "program": "our DFT code", "energy_above_hull_meV_per_atom": 50, "magnetic_order": "none"}, "notes_on_the_results": {"notes": ["The rest of the states lies in shells that aren't named, such as most elements' outer s, or in no orbital, as between the atoms. At the conduction-band bottom it is so large that the named shells are a poor description. Most metals' empty p shells aren't projected on, so their neighbours' counts and shares take in part of that weight.", "The remaining notes are on the crystal's structure and ground state.", "The crystal's relaxation moved far from the starting structure."]}, "run_times": {"this_property": ["Our DFT code, r²SCAN single point with density of states (8 atoms, 180 k-points, 1,690-point k-mesh for the density of states): 25 s on 16 vCPUs (AMD EPYC)."]}}